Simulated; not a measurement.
{"formula": "CdZnS2", "space_group": "Cm", "property": "relaxed structure and formation energy", "method": {"name": "r²SCAN", "program": "dft", "known_error": "On compounds other than oxides and halides in our tests, it missed measured formation enthalpies by 0.06 eV per atom and volumes by 1.6% on average. Its competing phases and elements may have used any of our builds. Put on one zero, their energies agreed within 0.13 meV per atom in nine of ten, but about one magnetic run in fifty ended in another state."}, "notes": ["A learned potential took the relaxation's first steps, and DFT finished it. No distortion of lower symmetry was looked for, except any that an order of spins or orbitals brings, so the crystal may be unstable against one.", "The hull is built from a list of measured and predicted phases of these elements, in the same method. Most of those were relaxed by a learned potential and then loosely by DFT, which in a few left the potential's cell as it was.", "A label such as Cd1 counts that element's sites, in the structure's order.", "The formation energy is relative to hcp Cd, hcp Zn and orthorhombic S₈.", "The gap in r²SCAN is typically 20 to 30% too narrow, by our tests."], "values": {"formation_energy_eV_per_atom": -0.881, "energy_above_hull_meV_per_atom": 14, "cohesive_energy_eV_per_atom": 2.99, "band_gap_eV": 1.94, "gap_is_direct": true, "least_direct_gap_eV": 1.94, "density_g_per_cm3": 4.51, "volume_Å3_per_atom": 22.27, "magnetic_order": "none", "dimensions_of_bonding": 3, "is_polar": true, "nearest_neighbours_Å": {"Zn–S": 2.33, "Cd–S": 2.53}, "neighbours": {"Cd1 and Cd2": "4 S at 2.53 to 2.54 Å [CdS₄ tetrahedron, angles 103 to 114°]", "Zn1 and Zn2": "4 S at 2.33 to 2.36 Å [ZnS₄ tetrahedron, angles 107 to 114°]", "S1 and S3": "2 Zn at 2.34 to 2.36 Å and 2 Cd at 2.53 to 2.54 Å", "S2": "1 Zn at 2.33 Å and 3 Cd at 2.53 Å", "S4": "3 Zn (1 at 2.34 and 2 at 2.36 Å) and 1 Cd at 2.54 Å"}, "shortest_distances_of_other_pairs_Å": {"Zn–Zn": 3.89, "Cd–Zn": 3.91, "Cd–Cd": 3.95}, "lowest_mixture_of_other_formulas": [{"formula": "CdS", "space_group": "P6_3mc", "share_of_atoms": 0.5, "formation_energy_eV_per_atom": -0.81, "structure_is_from": "the Materials Project"}, {"formula": "ZnS", "space_group": "F-43m", "share_of_atoms": 0.5, "formation_energy_eV_per_atom": -0.982, "structure_is_from": "the Materials Project"}], "energy_above_that_mixture_meV_per_atom": 14}, "structure": {"cell": {"a": 13.169, "b": 3.954, "c": 6.942, "beta": 99.64}, "sites": [["Cd", "2a", 0, 0, 0], ["Cd", "2a", 0.2431, 0, 0.7322], ["Zn", "2a", 0.4918, 0, 0.4828], ["Zn", "2a", 0.7483, 0, 0.245], ["S", "2a", 0.1955, 0, 0.0718], ["S", "2a", 0.4381, 0, 0.7856], ["S", "2a", 0.6717, 0, 0.5258], ["S", "2a", 0.9286, 0, 0.3181]], "relaxed_in": "r²SCAN", "before_relaxation": {"source": "a calculated one from the Alexandria database", "space_group": "Cm", "cell": {"a": 13.301, "b": 3.995, "c": 7.002, "beta": 99.69}, "sites": [["Cd", "2a", 0, 0, 0], ["Cd", "2a", 0.2432, 0, 0.7332], ["Zn", "2a", 0.4919, 0, 0.4841], ["Zn", "2a", 0.7484, 0, 0.2457], ["S", "2a", 0.1952, 0, 0.0725], ["S", "2a", 0.4378, 0, 0.7868], ["S", "2a", 0.672, 0, 0.5272], ["S", "2a", 0.9289, 0, 0.3185]]}}, "notes_on_the_results": {"notes": ["Through its 4 S, each Cd shares corners with 5 Cd (Cd–S–Cd 103 to 108°) and 7 Zn. Through its 4 S, each Zn shares corners with 7 Cd and 5 Zn (Zn–S–Zn 111 to 118°).", "Another structure of this formula, one built by analogy in space group I-42d, lies 6 meV per atom below the crystal. That structure has a formation energy of −0.888 eV per atom and 22.2 Å³ per atom, and is listed with 8 atoms in its primitive cell. On its own mesh of k-points, that structure's gap is 2.0 eV in r²SCAN.", "No moments survive from a start with parallel spins.", "The band gap is direct, at Γ."]}, "run_times": {"relaxation_and_ground_state": ["The learned potential PET-MAD, first guess at the structure, which DFT may not use (8 atoms): 11 s on 4 vCPUs (AMD EPYC).", "r²SCAN single point, 2 runs (8 atoms): 15 s (60 k-points, spin-polarised) and 17 s (225 k-points) on 4 vCPUs (AMD EPYC).", "r²SCAN relaxation (8 atoms, 60 k-points, 3 steps): 12 s on 4 vCPUs (AMD EPYC).", "r²SCAN single point with band energies, 2 runs (8 atoms, 60 k-points): 8 s (bands at 5 k-points) and 22 s (bands at 112 k-points) on 4 vCPUs (AMD EPYC).", "Together these used 5.7 vCPU-minutes."]}}